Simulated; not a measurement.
{"what": "The passage of one Ne atom from the gas through graphene with a 21.8° tilt boundary of pentagons and heptagons.", "series": ["Gases through graphene with a 21.8° tilt boundary of pentagons and heptagons (the gas changes)", "Ne through openings in graphene (the opening changes)"], "method": "Plane-wave PAW DFT in VASP 6.6.1, with Gaussian smearing of 0.05 eV, and a correction of the energy for the cell's dipole. Structures, and every value that names no other method, are from r²SCAN+rVV10 on a shifted 2×2 k-mesh, at its own lattice constant. Structures, paths and vibrations are on quicker settings (450 eV, coarser grids and softer datasets), and the values under energies are single points at 500 eV. At each minimum and top the next lower total moment was tried too. So was the next higher, if the free guest and the empty sheet have that much, if moments were opposed, or if the gap for turning a spin was under 1.2 eV. Where a low-lying state had two or more unpaired electrons on separate atoms, one start with those opposed was tried as well. The values of HSE06+D3(BJ), rev-vdW-DF2, RPBE+D3(0) are single points at those structures, from r²SCAN+rVV10's lowest spin state and any of another total within 0.4 eV, and not their own minima or saddles. D3 is added by the library dftd3, with no three-body term. Each value under energies includes the change that r²SCAN+rVV10 gave on a shifted 4×4 k-mesh. The periodic cell is neutral, with one guest, and the sheet free-standing, with no substrate or field. Spin is collinear, with no spin–orbit coupling. Energies are static, with no zero-point or thermal terms, except where they say so.", "search": "The learned potential PET-MAD-S 1.6 proposed the structures. It relaxed the gas from 36 random places and turns within the sheet, each at a fixed height and within 1.9 Å of the defect's middle, and from ten above it. From 4 of the lowest of those in which the gas and the sheet stayed whole, it pulled the gas out to both sides, which gave 4 whole ways through. r²SCAN+rVV10 followed the lowest from end to end, by our own optimiser: each image was relaxed across the path, with a spring to its proposed place, and the saddles of any highest humps were then converged with no spring. A saddle's order was tested only in the gas's own vibrations. Minima were relaxed in r²SCAN+rVV10 with every atom free and the cell fixed. No way was tried on which the gas comes out in pieces or changes atoms with the sheet, and reactions weren't searched for, so a lower route or minimum may exist.", "lab_check": "This kind missed four of its five marks against measurements, in r²SCAN+rVV10, one of them only for want of two rates. The barriers out of bilayer silica's cage for Ar, Kr and Xe are 1% under, 11% over and 22% over those that we infer from release temperatures on Ru (Zhong et al., Adv. Funct. Mater. 29, 1806583), so their rise from Ar to Xe is 57% too steep. Ten wells on graphene are 19% deeper in all than values scaled from graphite's, and neon's twice as deep. Three wells' heights are within 4%. Of twelve measured limits on rates through perfect sheets, ten are met, and for two we have no rate. We found no measured barrier for a known vacancy, boundary or hole, so those are unchecked.", "known_errors": "The search can miss a lower path or minimum. Eight random cases were searched again, harder and from another seed: seven gave the same within 2 meV, and one a top 16% higher. In cells 1.8 times as large, three cases on graphene and h-BN had tops and wells within 7%. The other functionals are at the main one's lattice constant, so part of their spread is strain. In graphene and h-BN, RPBE gains about 0.8 eV for each Å by which the sheet's bonds lengthen in all, which can be most of a low barrier, and rev-vdW-DF2 a third of that. On the chalcogenides that turns the relaxations' noise into up to 0.01 eV, or all of helium's well. ", "definitions": "Energies count from the free, relaxed gas and the empty sheet, unless they say otherwise. The path runs from above the sheet to below it. A height is that of the gas's centre of mass over the sheet's middle plane, as that lies about the opening. A well is a minimum in which the gas is whole, and none of its atoms lies within 1.2 times their covalent radii's sum of one of the sheet's. A minimum that fails that test counts as bonded, but for a noble gas's. The energy that is simply called the well's is that of the lowest before the path's first hump, or where the faces are alike, of any deeper one after its last, whose mirror image would come first. One within the opening is any between the first and last humps, and can lie outside the sheet. The contacts are the shortest, and the tightest for the atoms' covalent radii, and needn't be whole shells. An element's widening is the mean move, away from the gas and within the sheet's plane, of its atom that is nearest to the gas and any up to 0.3 Å further.", "empty_sheet": {"cell": "C96", "lattice_constant_A": 2.456, "faces_are_alike": true, "widest_straight_channel_radius_to_the_nuclei_A": 1.54, "cell_moment_muB": 0, "about": "The cell holds two opposed boundaries, 9.7 Å apart. Its sides were relaxed beforehand in another program (our DFT code), and scaled to this lattice constant."}, "free_gas": {"moment_muB": 0}, "energies": {"top_over_the_free_gas_eV": {"r²SCAN+rVV10": 12.87, "HSE06+D3(BJ)": 13.2, "rev-vdW-DF2": 12.53, "RPBE+D3(0)": 13.03}, "well_over_the_free_gas_eV": {"r²SCAN+rVV10": -0.062, "HSE06+D3(BJ)": -0.032, "rev-vdW-DF2": -0.038, "RPBE+D3(0)": -0.031}, "top_over_the_well_eV": {"r²SCAN+rVV10": 12.93, "HSE06+D3(BJ)": 13.23, "rev-vdW-DF2": 12.57, "RPBE+D3(0)": 13.06}}, "the_gas's_vibrations_per_cm": {"about": "Harmonic, with the sheet held still, and negative where imaginary. Those under about 100 are within the noise.", "at_the_top": [825, 919], "along_the_path": -513}, "what_zero_point_energy_would_add_to_the_top_eV": 0.108, "rates": {"about": "Passages a second through one opening, from the gas at 1 bar, by harmonic transition-state theory with no tunnelling: the prefactor times exp(−top/kT). The prefactor has the ideal gas's free energy, and its vibrations and zero-point energy, free and at the top, with the sheet held still and soft or imaginary modes taken as at least 50 cm⁻¹. It counts one saddle, however many alike there are, and assumes that the opening is empty, so it's rough, by a factor of ten or more. A method whose rate would exceed that at which the gas arrives at the channel is left out.", "at_25_C": {"the_gas's_entropy_J_per_mol_K": 146, "log10_of_arrivals_per_s": 8.4, "log10_of_the_prefactor_per_s": 4.4, "log10_of_the_rate_per_s": {"r²SCAN+rVV10": -213.1, "HSE06+D3(BJ)": -218.7, "rev-vdW-DF2": -207.4, "RPBE+D3(0)": -215.8}, "spread_in_decades": 11.3}, "at_400_C": {"the_gas's_entropy_J_per_mol_K": 163, "log10_of_arrivals_per_s": 8.2, "log10_of_the_prefactor_per_s": 5.0, "log10_of_the_rate_per_s": {"r²SCAN+rVV10": -91.3, "HSE06+D3(BJ)": -93.8, "rev-vdW-DF2": -88.8, "RPBE+D3(0)": -92.5}, "spread_in_decades": 5.0}}, "well_before_the_top": {"height_A": 2.91, "from_the_axis_A": 0.15, "closest_contacts_A": ["Ne to C 3.24", "Ne to C 3.26", "Ne to C 3.29", "Ne to C 3.30", "Ne to C 3.30", "Ne to C 3.40"], "bader_charge_e": -0.01, "largest_move_of_a_sheet_atom_A": 0.03, "cell_moment_muB": 0}, "top_of_the_path": {"height_A": 0.13, "from_the_axis_A": 0.03, "closest_contacts_A": ["Ne to C 1.75", "Ne to C 1.80", "Ne to C 1.80", "Ne to C 1.87", "Ne to C 1.87", "Ne to C 1.91"], "bader_charge_e": -0.07, "widening_A": {"C": 0.18}, "largest_move_of_a_sheet_atom_A": 1.02, "cell_moment_muB": 0, "energy_of_deforming_the_sheet_alone_eV": 3.67}, "path": {"about": "In r²SCAN+rVV10 on the quicker settings and the coarser mesh, with the smearing's entropy. Here energies count from the first image, in which the gas is already near the sheet, at about -0.06 eV from the free gas. The images include the saddles that were climbed. The others are only roughly relaxed, on springs, and can lie a few per cent over those. Of two humps that mirror each other only one was climbed.", "images_height_A": [3.05, 2.55, 2.07, 1.55, 1.05, 0.58, 0.13, -0.46, -0.98, -1.47, -1.97, -2.45, -2.97], "images_eV": [0.0, 0.03, 0.35, 1.82, 5.75, 10.87, 12.83, 9.72, 4.91, 1.7, 0.35, 0.03, 0.0], "saddles": [{"height_A": 0.13, "eV": 12.83}]}, "structures": {"about": "Cartesian positions in Å, from r²SCAN+rVV10, of the guest and then of 30 of the sheet's atoms about its way.", "cell": [[13.058, 0.0, 0.0], [0.0, 19.357, 0.0], [0.0, 0.0, 14.0]], "empty": ["C -3.27 2.38 0.03", "C -2.79 1.11 0.04", "C -5.03 0.00 0.03", "C -1.43 0.72 0.04", "C 0.95 1.39 0.03", "C -0.44 1.71 0.03", "C 5.10 -0.72 0.04", "C 1.84 2.52 0.02", "C 1.38 3.87 0.01", "C -2.31 3.41 0.01", "C -0.92 3.08 0.02", "C 0.00 4.16 0.01", "C 3.74 -1.11 0.04", "C 3.26 2.38 0.03", "C 3.26 -2.38 0.03", "C -2.31 -3.41 0.02", "C 2.89 0.00 0.04", "C 1.50 0.00 0.03", "C 3.74 1.11 0.04", "C 5.10 0.72 0.04", "C 1.84 -2.52 0.02", "C -0.44 -1.71 0.03", "C 0.95 -1.39 0.03", "C -0.92 -3.08 0.02", "C 0.00 -4.16 0.01", "C 1.38 -3.87 0.01", "C -1.43 -0.72 0.04", "C -3.64 0.00 0.04", "C -2.79 -1.11 0.04", "C -3.27 -2.38 0.03"], "well_before_the_top": ["Ne -0.04 -0.14 2.88", "C -3.27 2.38 0.01", "C -2.79 1.10 0.01", "C -5.03 0.00 0.01", "C -1.43 0.72 0.01", "C 0.95 1.38 0.01", "C -0.44 1.71 0.01", "C 5.10 -0.72 0.02", "C 1.84 2.52 0.01", "C 1.38 3.87 0.01", "C -2.31 3.41 0.01", "C -0.92 3.08 0.01", "C 0.00 4.16 0.00", "C 3.74 -1.11 0.02", "C 3.26 2.38 0.01", "C 3.26 -2.38 0.01", "C -2.31 -3.41 0.00", "C 2.89 0.00 0.02", "C 1.50 0.00 0.01", "C 3.74 1.11 0.02", "C 5.10 0.72 0.02", "C 1.84 -2.52 0.00", "C -0.44 -1.71 0.00", "C 0.95 -1.39 0.00", "C -0.92 -3.08 0.00", "C 0.00 -4.16 0.00", "C 1.38 -3.87 0.00", "C -1.43 -0.72 0.00", "C -3.64 0.00 0.01", "C -2.79 -1.11 0.01", "C -3.27 -2.38 0.00"], "top_of_the_path": ["Ne -0.03 0.00 0.75", "C -3.32 2.42 0.48", "C -2.92 1.15 0.85", "C -5.05 0.00 0.32", "C -1.61 0.82 1.04", "C 1.04 1.53 0.59", "C -0.50 1.85 0.78", "C 5.14 -0.73 0.03", "C 1.89 2.60 0.36", "C 1.40 3.94 0.24", "C -2.35 3.46 0.39", "C -0.94 3.17 0.52", "C 0.00 4.22 0.27", "C 3.81 -1.13 0.16", "C 3.30 2.40 0.18", "C 3.30 -2.40 0.18", "C -2.35 -3.46 0.38", "C 3.01 0.00 0.28", "C 1.71 0.00 0.52", "C 3.81 1.13 0.16", "C 5.14 0.73 0.03", "C 1.89 -2.60 0.35", "C -0.50 -1.85 0.78", "C 1.04 -1.53 0.59", "C -0.94 -3.17 0.52", "C 0.00 -4.22 0.27", "C 1.40 -3.94 0.23", "C -1.61 -0.82 1.04", "C -3.74 0.00 0.73", "C -2.92 -1.15 0.85", "C -3.32 -2.42 0.48"]}, "run_times": ["r²SCAN+rVV10 relaxations of the perfect sheet's unit in VASP, at eight lattice constants (2 atoms): 292 s on 8 vCPUs (AMD EPYC).", "r²SCAN+rVV10 relaxation in VASP, with any trials of other spin states, 5 runs (96 to 97 atoms): 1,151 to 3,896 s each on 16 vCPUs (AMD EPYC, Intel Xeon).", "a search for resting places and paths, by the learned potential PET-MAD-S 1.6 (97 atoms): 1,038 s on 8 vCPUs (AMD EPYC).", "r²SCAN+rVV10 relaxation of one image across its path, in VASP, 13 runs (97 atoms): 516 to 2,432 s each on 16 vCPUs (AMD EPYC, Intel Xeon).", "r²SCAN+rVV10 search for a saddle in VASP, with the guest's vibrations and any trials of other spin states there (97 atoms): 2,503 s on 16 vCPUs (Intel Xeon).", "single points in VASP, with any trials of other spin states, by r²SCAN+rVV10, rev-vdW-DF2, RPBE+D3(0), 3 runs (96 to 97 atoms): 5,189 to 7,452 s each on 16 vCPUs (AMD EPYC).", "single points in VASP, with any trials of other spin states, by r²SCAN+rVV10, HSE06+D3(BJ), 3 runs (96 to 97 atoms): 2,837 to 4,944 s each on 32 vCPUs (AMD EPYC, Intel Xeon).", "single points in VASP, with any trials of other spin states, by r²SCAN+rVV10 (96 atoms): 1,879 s on 16 vCPUs (AMD EPYC).", "single points in VASP, with any trials of other spin states, by r²SCAN+rVV10, rev-vdW-DF2, RPBE+D3(0) (1 atoms): 161 s on 8 vCPUs (AMD EPYC).", "single points in VASP, with any trials of other spin states, by r²SCAN+rVV10, HSE06+D3(BJ) (1 atoms): 123 s on 8 vCPUs (AMD EPYC).", "single points in VASP, with any trials of other spin states, by r²SCAN+rVV10 (1 atoms): 58 s on 8 vCPUs (AMD EPYC)."]}